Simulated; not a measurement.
{"formula": "InTeBr", "space_group": "P2_1/c", "property": "spin–orbit splittings at the band edges", "method": {"name": "r²SCAN with spin–orbit coupling", "program": "dft", "known_error": "In our tests on 11 semiconductors with no atom heavier than tellurium, r²SCAN's split-off energies were typically 5% under the measured ones (in Carrier and Wei, arXiv:cond-mat/0403409), while its gaps are usually too narrow, and its spin splittings have had only one test against measurement (Sakano et al., arXiv:1205.3005)."}, "notes": ["The bands, and so the gap, were made self-consistent with spin–orbit coupling, with no atom moved.", "The crystal has an inversion, which with time reversal keeps every level twofold, so no band's spins are split.", "Coordinates of k are in the reciprocal axes of the conventional cell.", "The remaining notes are on the crystal's structure and ground state.", "The gap in r²SCAN+rVV10 is typically 20 to 30% too narrow, by our tests.", "With spin–orbit coupling a gap in r²SCAN+rVV10 is usually too narrow, so it needn't be nearer the real one than the gap without."], "caution": "Some of these results are doubtful; see the notes after them.", "structure": {"cell": {"a": 7.361, "b": 7.608, "c": 8.395, "beta": 117.54}, "sites": [["In", "4e", 0.0223, 0.2001, 0.382], ["Te", "4e", 0.2208, 0.6294, 0.9419], ["Br", "4e", 0.3168, 0.0994, 0.0828]], "relaxed_in": "r²SCAN+rVV10", "starting_structure": "a measured one from the Crystallography Open Database"}, "values": {"r²SCAN_gap_without_the_coupling_eV": 2.11, "r²SCAN_gap_with_the_coupling_eV": 1.95, "valence_top_at": "Γ", "conduction_bottom_at": "near k = (0.17, 0, −0.17)", "valence_spin_splitting_meV": 0, "valence_spin_splitting_coefficient_α_eV_Å": 0, "conduction_spin_splitting_meV": 0, "conduction_spin_splitting_coefficient_α_eV_Å": 0}, "ground_state": {"method": "r²SCAN+rVV10", "program": "dft", "energy_above_hull_meV_per_atom": 0, "magnetic_order": "none"}, "notes_on_the_results": {"notes": ["Without the coupling, the valence edge at Γ has three levels within 386 meV. With it, the second pair of levels there lies 304 meV lower than the first, and the third 601 meV lower. The closest fit to one threefold level has a split-off energy of 361 meV. That doesn't count as a value, since levels so far apart may be unrelated, and fit by chance.", "Without the coupling, the conduction edge isn't a threefold level that lies clear of the other bands, so it gets no split-off energy."]}, "run_times": {"this_property": ["r²SCAN single point, 2 runs (12 atoms): 12 s (3×3×3 k-mesh) and 30 s (96 k-points) on 4 vCPUs (AMD EPYC).", "r²SCAN single point with band energies (12 atoms, 3×3×3 k-mesh, bands at 75 k-points): 13 s on 16 vCPUs (AMD EPYC).", "r²SCAN single point with band energies, 4 runs (12 atoms, 3×3×3 k-mesh): from 11 s (bands at 6 k-points) to 15 s (bands at 16 k-points) on 4 vCPUs (AMD EPYC), summing to 51 s.", "r²SCAN+SOC single point with band energies (12 atoms, 3×3×3 k-mesh, with a search for the band edges over many further k-points): 19 s on 16 vCPUs (AMD EPYC).", "Together these used 15 vCPU-minutes."]}}